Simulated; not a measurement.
{"formula": "MgBeTe2", "space_group": "Pmn2_1", "property": "band gap", "method": {"name": "HSE06, without phonons or spin–orbit coupling, but for the values that name the coupling", "program": "dft", "known_error": "In our tests on 150 semiconductors to which it gave 1 to 4 eV, HSE06 missed the measured gap by 0.3 eV on average, and was up to about 1 eV too narrow in ionic ones."}, "notes": ["The change that spin–orbit coupling makes to the gap is from HSE06 made self-consistent with it.", "In our tests on 16 gaps under 4 eV, HSE06 with the coupling was 0.2 eV narrower than measured on average, and it can be 1 eV narrower in an ionic crystal."], "values": {"band_gap_eV": 2.72, "gap_type": "direct", "valence_top_at": "Γ", "conduction_bottom_at": "Γ", "least_direct_gap_eV": 2.72, "band_gap_with_spin_orbit_eV": 2.48, "least_direct_gap_with_spin_orbit_eV": 2.48}, "structure": {"cell": {"a": 4.21, "b": 8.663, "c": 6.021}, "sites": [["Mg", "2a", 0, 0.1397, 0], ["Be", "2a", 0, 0.6099, 0.0027], ["Te", "2a", 0, 0.3987, 0.2755], ["Te", "2a", 0, 0.8535, 0.2079]], "relaxed_in": "r²SCAN+rVV10", "starting_structure": "a calculated one from the Alexandria database"}, "ground_state": {"method": "r²SCAN+rVV10", "program": "dft", "energy_above_hull_meV_per_atom": 49, "band_gap_eV": 2.34, "band_gap_with_spin_orbit_eV": 2.13, "magnetic_order": "none"}, "run_times": {"this_property": ["HSE06 single point with band energies (8 atoms, 54 k-points, bands at 3 k-points): 15 s on 16 vCPUs (AMD EPYC).", "HSE06 single point (8 atoms, 16 k-points): 7 s on 16 vCPUs (AMD EPYC).", "HSE06+SOC single point (8 atoms, 16 k-points): 31 s on 16 vCPUs (AMD EPYC).", "Together these used 14 vCPU-minutes."]}}